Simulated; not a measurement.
{"formula": "SrCaZnSbAs", "space_group": "Cmc2_1", "property": "orbital make-up of the electronic states", "method": {"name": "r²SCAN+rVV10, with Löwdin's projections of the states", "program": "our DFT code", "known_error": "In our tests on 61 crystals, our DFT code and VASP agreed within 0.05 eV on a centre and 1 point on a share nine times in ten, but another choice of orbitals often changes a share by 10 to 60% of itself, and typically moves a centre by 0.1 eV, or by 0.3 for an early metal's d and 0.7 for a metal's p."}, "notes": ["Our DFT code projects the states on free atoms' orbitals, made orthogonal by Löwdin's method, and our own script averages over energy, so counts and shares are approximate.", "A shell's centre is the mean energy of the middle 80% of its filled states, over all its element's atoms, and its marks are the means around their 10% and 90% points. Its count includes its share of the bonds, so a formally empty shell has one too.", "In our tests against measurement (in arXiv:1505.05245 and arXiv:2007.11150), r²SCAN put the d states of Zn and Cd 1.6 to 3.2 eV too high.", "Energies are from the valence-band top, and states are counted down to −17 eV. A shell may have gaps between its marks, so its centre is a mean and needn't be a level. Weight in a distant band can pull a mark far out, and the centre too.", "The shares of the highest filled and the lowest empty state are means over any states that are degenerate with them. Those within 0.3 eV can differ, since a flatter band nearby can outweigh that state.", "The rest of the states lies in shells that aren't named, such as most elements' outer s, or in no orbital, as between the atoms. Most metals' empty p shells aren't projected on, so their neighbours' counts and shares take in part of that weight.", "The empty d shells of Sr and Ca are projected on for the shares, and not for the counts.", "The d shells of Sr and Ca are wide enough to take in part of the neighbours' states, so their weight in the filled states can be too high.", "These states are calculated without spin–orbit coupling, which would split Sb 5p.", "The remaining notes are on the crystal's structure and ground state.", "Without spin–orbit coupling, a narrow gap in r²SCAN+rVV10 of a compound of Sb, Te, Hg or Tl can be too wide as well as too narrow."], "values": {"filled_shells": {"Zn 3d": {"electrons_per_atom": 10.0, "centre_eV": -7.36, "lower_mark_eV": -7.5, "upper_mark_eV": -7.2}, "Sb 5s": {"electrons_per_atom": 1.8, "centre_eV": -9.05, "lower_mark_eV": -9.5, "upper_mark_eV": -6.0}, "Sb 5p": {"electrons_per_atom": 4.8, "centre_eV": -1.93, "lower_mark_eV": -4.0, "upper_mark_eV": -0.8}, "As 4s": {"electrons_per_atom": 1.8, "centre_eV": -10.53, "lower_mark_eV": -10.9, "upper_mark_eV": -7.7}, "As 4p": {"electrons_per_atom": 4.8, "centre_eV": -2.14, "lower_mark_eV": -4.2, "upper_mark_eV": -1.0}}, "shares_within_0.3_eV_of_the_valence_band_top_percent": {"Sb 5p": 58, "As 4p": 25, "Sr 4d": 8, "Ca 3d": 6, "Zn 3d": 1, "the rest": 3}, "shares_within_0.3_eV_of_the_conduction_band_bottom_percent": {"Sr 4d": 25, "Ca 3d": 23, "As 4p": 8, "Sb 5p": 6, "As 4s": 4, "Sb 5s": 1, "Zn 3d": 1, "the rest": 32}, "shares_of_the_highest_filled_state_percent": {"Sb 5p": 68, "As 4p": 19, "Sr 4d": 6, "Ca 3d": 4, "Zn 3d": 1, "the rest": 2}, "shares_of_the_lowest_empty_state_percent": {"Sr 4d": 33, "Ca 3d": 28, "As 4p": 7, "Sb 5p": 3, "As 4s": 2, "Zn 3d": 1, "the rest": 26}}, "structure": {"cell": {"a": 4.392, "b": 16.537, "c": 7.512}, "sites": [["Sr", "4a", 0, 0.2175, 0], ["Ca", "4a", 0, 0.0285, 0.3551], ["Zn", "4a", 0, 0.4101, 0.1962], ["Sb", "4a", 0, 0.4305, 0.5681], ["As", "4a", 0, 0.1596, 0.609]], "relaxed_in": "r²SCAN+rVV10", "starting_structure": "a calculated one from the Open Quantum Materials Database"}, "ground_state": {"method": "r²SCAN+rVV10", "program": "our DFT code", "energy_above_hull_meV_per_atom": 21, "magnetic_order": "none"}, "run_times": {"this_property": ["Our DFT code, r²SCAN+rVV10 single point with density of states, 2 runs (10 atoms, 196 k-points, 1,352-point k-mesh for the density of states): 59 to 63 s each on 16 vCPUs (AMD EPYC).", "Of these, the runs added for the analysis of the shells (methods run: r²SCAN+rVV10) used 16 vCPU-minutes.", "Of these, the runs added for the analysis of the band edges (methods run: r²SCAN+rVV10) used 17 vCPU-minutes.", "A calculation may also rest on runs that weren't added for it."]}}